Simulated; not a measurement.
{"formula": "Y3RuCu", "space_group": "Pmmn", "property": "orbital make-up of the electronic states", "method": {"name": "r²SCAN, with Löwdin's projections of the states", "program": "our DFT code", "known_error": "In our tests on 61 crystals, our DFT code and VASP agreed within 0.05 eV on a centre and 1 point on a share nine times in ten, but another choice of orbitals often changes a share by 10 to 60% of itself, and typically moves a centre by 0.1 eV, or by 0.3 for an early metal's d and 0.7 for a metal's p."}, "notes": ["Our DFT code projects the states on free atoms' orbitals, made orthogonal by Löwdin's method, and our own script averages over energy, so counts and shares are approximate.", "A shell's centre is the mean energy of the middle 80% of its filled states, over all its element's atoms, and its marks are the means around their 10% and 90% points. Its count includes its share of the bonds, so a formally empty shell has one too.", "Energies are from the Fermi level, and states are counted down to −12 eV, or −17 for Y 4d. A shell may have gaps between its marks, so its centre is a mean and needn't be a level. Weight in a distant band can pull a mark far out, and the centre too.", "Densities of states are of both spins, and are converged to about 5%, except beside narrow peaks and in dips. Those at the Fermi level are averaged over about 0.1 eV, so beside a steep edge they take in its tail.", "The rest of the states lies in shells that aren't named, such as most elements' outer s, or in no orbital, as between the atoms. Most metals' empty p shells aren't projected on, so their neighbours' counts and shares take in part of that weight.", "The d shell of Y is wide enough to take in part of the neighbours' states, so its weight in the filled states and at the Fermi level can be too high."], "values": {"filled_shells": {"Y 4d": {"electrons_per_atom": 2.0, "centre_eV": -1.77, "lower_mark_eV": -3.5, "upper_mark_eV": -0.2}, "Ru 4d": {"electrons_per_atom": 7.6, "centre_eV": -1.99, "lower_mark_eV": -3.2, "upper_mark_eV": -1.0}, "Cu 3d": {"electrons_per_atom": 9.7, "centre_eV": -3.3, "lower_mark_eV": -3.6, "upper_mark_eV": -2.5}}, "states_at_the_fermi_level_per_eV_per_atom": 0.89, "mean_states_per_eV_per_atom_in_ranges_from_the_fermi_level": {"−1.5 to 0 eV": 0.67, "−0.3 to 0 eV": 0.87, "0 to 0.3 eV": 0.8, "0 to 1.5 eV": 1.08}, "shares_at_the_fermi_level_percent": {"Y 4d": 67, "Ru 4d": 12, "Cu 3d": 2, "the rest": 19}, "states_at_the_fermi_level_per_eV_per_atom_of_its_element": {"Y 4d": 0.98, "Ru 4d": 0.55, "Cu 3d": 0.099}}, "structure": {"origin_choice": 2, "cell": {"a": 4.081, "b": 9.022, "c": 6.435}, "sites": [["Y", "2a", 0.25, 0.25, 0.2415], ["Y", "4e", 0.25, 0.0583, 0.7247], ["Ru", "2b", 0.25, 0.75, 0.4658], ["Cu", "2b", 0.25, 0.75, 0.0677]], "relaxed_in": "r²SCAN", "starting_structure": "a calculated one from the Alexandria database"}, "ground_state": {"method": "r²SCAN", "program": "our DFT code", "energy_above_hull_meV_per_atom": 78, "magnetic_order": "none"}, "notes_on_the_results": {"notes": ["Within 1.5 eV of the Fermi level the density of states, per eV and atom and averaged over about 0.1 eV, is highest (1.47) at +0.95 eV. It stays above half of that from +0.28 to +1.48 eV. Within 1.5 eV of the Fermi level it is lowest (0.45) at −1.05 eV."]}, "run_times": {"this_property": ["Our DFT code, r²SCAN single point with density of states (10 atoms, 216 k-points, 1,280-point k-mesh for the density of states): 33 s on 16 vCPUs (AMD EPYC)."]}}